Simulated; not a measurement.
{"formula": "MoSe2", "space_group": "R3m", "property": "point defect", "of": {"defect": "Se on Mo's site"}, "method": {"name": "r²SCAN+rVV10 supercell at one k-point, searched from several starting structures in PBEsol, corrected for its size, and set against HSE06's band edges", "program": "VASP 6.6.1, with our DFT code for the band edges and the permittivity, and pydefect 0.10.1 for the correction", "known_error": "This sort of defect wasn't checked systematically, but donors' levels deeper than 0.1 eV were 0.4 eV from measured ones on average, and anion vacancies' 0.6 eV; formation energies were 0.5 eV off for Schottky and Frenkel pairs, nearly all in halides, and a like calculation of neutral oxygen vacancies was 0.8 eV off."}, "notes": ["Charges from +2 to −4 were calculated, in a supercell of 48 atoms whose images lie 10.1 Å apart. There, at one mean-value k-point, away from Γ, VASP relaxed 27 defect structures with PBEsol, and then, with r²SCAN+rVV10, the best at each charge that the defect held. A relaxation stops, often at its first step in the second functional, once it is predicted to gain under 4 meV more in the first or 8 meV in the second, and that gain is counted. One that runs out of steps may have up to 50 meV left. The size correction (after Kumagai and Oba) uses a static permittivity of 6.9 to 16.4 by axis."], "caution": "Some of these results are doubtful; see the notes after them.", "values": {"host_band_gap_eV": 1.41, "stable_charges": [1, 0, -1, -2], "transition_levels": [{"charges": "+1/0", "above_valence_band_eV": 0.03, "below_conduction_band_eV": 1.38}, {"charges": "0/-1", "above_valence_band_eV": 0.65, "below_conduction_band_eV": 0.76}, {"charges": "-1/-2", "above_valence_band_eV": 1.17, "below_conduction_band_eV": 0.24}], "formation_energy_with_fermi_level_at_valence_band_top_eV": {"+2": 3.59, "+1": 2.82, "0": 2.85, "-1": 3.5, "-2": 4.67, "-3": 6.34}, "formation_energy_with_fermi_level_in_mid_gap_eV": 2.79, "growth_for_these_energies": {"favours_the_defect": "most", "chemical_potentials_from_elements_at_0_K_eV": {"Se": 0.0, "Mo": -2.26}, "in_equilibrium_with": ["elemental Se"]}, "opposite_growth": {"chemical_potentials_from_elements_at_0_K_eV": {"Se": -1.13, "Mo": 0.0}, "in_equilibrium_with": ["elemental Mo"], "adds_to_formation_energy_eV": 3.39}, "unpaired_electrons": {"+1": 1, "0": 0, "-1": 1, "-2": 0}, "capture_of_a_carrier": {"charge_before": 0, "captures": "electron", "zero_phonon_line_eV": 0.76, "relaxation_energy_eV": 0.02, "mean_phonon_energy_meV": null, "huang_rhys_factor": null, "classical_barrier_to_nonradiative_capture_eV": null, "emission_peak_if_radiative_eV": 0.74, "emission_width_at_300_K_eV": 0.08}}, "structure": {"cell": {"a": 3.308, "c": 19.602}, "sites": [["Mo", "3a", 0, 0, 0], ["Se", "3a", 0, 0, 0.2489], ["Se", "3a", 0, 0, 0.4178]], "relaxed_in": "r²SCAN+rVV10", "starting_structure": "a calculated one from the Open Quantum Materials Database"}, "ground_state": {"method": "r²SCAN+rVV10", "program": "our DFT code", "energy_above_hull_meV_per_atom": 0, "magnetic_order": "none"}, "notes_on_the_results": {"notes": ["Aligned by the mean electrostatic potential, HSE06's valence-band top lies 0.22 eV below r²SCAN+rVV10's, and its conduction-band bottom 0.20 eV above r²SCAN+rVV10's, whose gap is 0.99 eV with the supercell's settings. Unless it is said below, a deep level stays put while those edges move, so its depth changes by that edge's shift.", "At a charge of +1, with one unpaired electron and 67% of the atoms' spin on four Mo, it has 4 Se at 2.52 Å and 2 Mo at 2.77 Å, where Mo had 6 Se at 2.53 Å, and lies 0.7 Å off the site. At a charge of 0, it has 4 Se at 2.52 Å and 2 Mo at 2.75 Å, where Mo had 6 Se at 2.53 Å, and lies 0.8 Å off the site. At a charge of −1, with one unpaired electron and 63% of the atoms' spin on two Mo, it has 4 Se at 2.53 Å and 2 Mo at 2.76 Å, where Mo had 6 Se at 2.53 Å, and lies 0.7 Å off the site. At a charge of −2, it has 4 Se at 2.52 Å and 2 Mo at 2.77 Å, where Mo had 6 Se at 2.53 Å, and lies 0.7 Å off the site.", "At a charge of 0 the defect can capture an electron from the conduction-band bottom, which frees 0.76 eV. The atoms then move, by 0.7 amu^½ Å in mass-weighted distance, and give 0.02 eV to phonons, so the emission peaks at 0.74 eV. They relax too little within the cell for the phonons' energy to be told from noise, but by a classical estimate the band is 0.08 eV wide at half its height at 300 K. As it came, that energy is 29 meV, for a Huang–Rhys factor of 0.8, which is only for information. The two states' parabolas cross 5.8 eV up, which is the classical barrier to capture without light. Any error in HSE06's gap passes into these energies. With so little relaxation the barrier can't be told from noise either. In our tests in GaN, this method's emission peaks were 0.15 to 0.9 eV too low.", "That near the conduction-band bottom, and at so high a charge, (−1/−2) may not lie in the gap at all, given the error of the correction for the cell's size. Not every starting structure settled in the search for a distortion that traps a hole at a charge of −2, so a lower state at a charge of −1 may have been missed.", "With the Fermi level at the valence-band top, the formation energy is 8.66 eV at a charge of −4. By these runs that charge is never stable, and in a larger cell the defect may not keep it.", "At a charge of +2, where it isn't stable, the last carriers may be the band's own, which only so small a cell holds near the defect. The level (+1/0) lies inside r²SCAN's own valence band, and would leave the gap if it moved with that edge to HSE06's. The level (+1/0) lies so near the valence-band top that the charge +1 may not be stable. Only the nearest neighbours are listed, so longer bonds may be left out.", "The remaining notes are on the crystal's structure and ground state.", "At its size, the gap in r²SCAN+rVV10 is typically 20 to 40% too narrow, by our tests, and can be under half the real one."]}, "run_times": {"this_property": ["Our DFT code, r²SCAN single point, 2 runs (3 atoms): 2 s (196 k-points) and 3 s (722 k-points) on 4 vCPUs (AMD EPYC).", "Our DFT code, r²SCAN single point with band energies, 4 runs (3 atoms): from 3 s (196 k-points, bands at 19 k-points) to 4 s (432 k-points, bands at 4 k-points) on 4 vCPUs (AMD EPYC), summing to 14 s.", "Our DFT code, HSE06 single point with band energies (3 atoms, 256 k-points, bands at 4 k-points): 20 s on 16 vCPUs (AMD EPYC).", "Our DFT code, r²SCAN DFPT Γ-point phonons, permittivity and Born charges with their ground state (3 atoms, 256 k-points, 256-point k-mesh for the density and further k-points of its own for the field's response): 13 s on 4 vCPUs (AMD EPYC).", "pydefect, finite-size charge corrections, 29 runs: 2 to 4 s each on 4 vCPUs (AMD EPYC), summing to 85 s.", "Its runs, timed or not, include those on the perfect crystal, and any on an element, but not those behind its hull of competing phases."]}}